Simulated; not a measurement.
{"formula": "RbAuPuS3", "space_group": "Cmcm", "property": "magnetic ground state among collinear orders", "method": {"name": "r²SCAN+rVV10", "program": "dft", "known_error": "On compounds of Ce, Yb and the actinides in our tests, it told rightly whether a magnet has a net moment or is an antiferromagnet in 29 of 41, and gave moments to 30 of 43 that have no magnetic order."}, "notes": ["The moments are spins alone, and a site's is that within a sphere whose radius is about 0.4 of its atom's shortest bond.", "A label such as S1 counts that element's sites, in the structure's order.", "The values with spin–orbit coupling rest on a further run, with no atom moved and the spins started along c. All the others leave it out. A small change in an actinide's spin doesn't show that the coupling matters little.", "A partly filled 5f shell has several states in r²SCAN, and a calculation can end in one that is up to 0.1 eV per atom above the lowest, with another gap and another ranking of the magnetic orders.", "The moments on plutonium are the spins alone, without the orbital moment, which opposes the spin and is usually as large or larger. The real moments on plutonium, and their order, may be quite different, or they may vanish. With five 5f electrons plutonium's real moment is about 1 μB at most, and with six it is zero, so a larger spin here doesn't mean a larger real moment.", "r²SCAN puts the filled 5f levels of plutonium too high and the empty ones too low, so the real gap may be much wider than r²SCAN's."], "caution": "Some of these results are doubtful; see the notes after them.", "structure": {"cell": {"a": 4.09, "b": 14.435, "c": 10.345}, "sites": [["Rb", "4c", 0, 0.2622, 0.25], ["Au", "4c", 0, 0.5609, 0.25], ["Pu", "4a", 0, 0, 0], ["S", "4c", 0, 0.9438, 0.25], ["S", "8f", 0, 0.3775, 0.536]], "relaxed_in": "r²SCAN+rVV10", "starting_structure": "a calculated one from the Alexandria database"}, "values": {"magnetic_order": "antiferromagnetic", "kind_of_order_is_decided_in_this_method": false, "net_moment_μB_per_formula_unit": 0.0, "site_moments_μB": {"Au": [0.07, -0.07], "Pu": [4.14, -4.14], "S1": [0.12, -0.12], "S2": [0.09, -0.09]}, "with_spin_orbit": {"sizes_of_spin_moments_μB": {"Pu": 3.92}}, "without_it_on_the_same_k_points": {"sizes_of_spin_moments_μB": {"Pu": 4.14}}, "list_of_orders": [{"order": "the ground state's order (spins opposed in none of the Pu–Pu pairs at 4.09 Å, none at 5.17 Å and all at 7.50 Å)", "energy_meV_per_magnetic_atom": -0.4}, {"order": "parallel spins", "energy_meV_per_magnetic_atom": 0}, {"order": "spins opposed in half of the Pu–Pu pairs at 4.09 Å, none at 5.17 Å and 3/4 at 7.50 Å", "energy_meV_per_magnetic_atom": 8.7}, {"order": "spins opposed in none of the Pu–Pu pairs at 4.09 Å, half at 5.17 Å and all at 7.50 Å", "energy_meV_per_magnetic_atom": 14.4}, {"order": "spins opposed in none of the Pu–Pu pairs at 4.09 Å, all at 5.17 Å and all at 7.50 Å", "energy_meV_per_magnetic_atom": 28}]}, "ground_state": {"method": "r²SCAN+rVV10", "program": "dft", "energy_above_hull_meV_per_atom": 0}, "notes_on_the_results": {"notes": ["By their coarse meshes of k-points, the list's energies can be several meV off.", "The magnetic order is undecided, since the lowest states are too close to rank with confidence. One of them has a net moment of 4.0 μB per formula unit, and the values are for another. Spins are parallel out to 6.59 Å, and opposed in all of the Pu–Pu pairs at 7.50 Å and in none at 8.18 Å. The spins form alternating (010) layers, 7.2 Å apart. The pairs that S bridges at over 140° are Pu–S–Pu at 5.17 Å (145°), all parallel.", "This is the lowest state found from ten collinear starts. The list's distances and energies, per Pu, are from rougher runs with fewer k-points, on the structure relaxed from parallel spins. With the full k-points, and relaxed only where that promised a gain, this state lies 0.4 meV per Pu below parallel spins. Relaxing this order promised next to no gain, so its structure is the one to which the parallel start relaxed. The list leaves out further states, from +14.8 up."]}}